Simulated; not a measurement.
{"formula": "Mg5Ni3O8", "space_group": "R-3m", "property": "dielectric response", "method": {"name": "r²SCAN+U (U = 2.4 eV on Ni) finite displacements for the vibrations and the Born charges, by forces and Berry phases, and HSE06 perturbation theory for the electronic permittivity, at 0 K, in its magnetic order", "program": "dft", "known_error": "In our tests of this method on magnetic insulators in which HSE06 gave a value, most of them with a U, the electronic permittivity was typically 5% from the measured one (12 crystals, whose mean errors reached 10%), and the static one typically 7% (15, many measured at room temperature, whose mean errors reached 21%)."}, "notes": ["The indices and the reflectance, at normal incidence, hold well below the gap and above the vibrations, and the polarisability is by Clausius and Mossotti's relation. A single permittivity is a mean over directions, and the single index and the reflectance follow from the mean electronic permittivity. The principal indices are listed lowest first, and the birefringence is their spread.", "Tensors have x along a and y in the plane of a and b, and a Born tensor is that of the atom at its site's listed position, with a row for each direction of the field. An element's sites are numbered in the structure's order.", "The listed frequencies are harmonic, at Γ and transverse, with each degenerate set given once. Stability away from Γ wasn't calculated.", "The remaining notes are on the crystal's structure and ground state.", "In our tests on oxides of divalent Mn or Ni, the gap in r²SCAN with a U was mostly too narrow, by up to 1.8 eV.", "r²SCAN+U can choose the wrong magnetic order, or give one to a crystal that really has none."], "caution": "Some of these results are doubtful; see the notes after them.", "values": {"static_permittivity": 10.1, "electronic_permittivity": 3.57, "ionic_permittivity": 6.54, "refractive_index": 1.89, "principal_refractive_indices": [1.881, 1.895, 1.895], "birefringence": 0.013, "reflectance_below_the_gap": 0.095, "electronic_polarisability_Å3_per_formula_unit": 16.3, "static_permittivity_tensor": [[9.97, 0, 0], [0, 9.97, 0], [0, 0, 10.4]], "electronic_permittivity_tensor": [[3.59, 0, 0], [0, 3.59, 0], [0, 0, 3.54]], "born_charges_e": [{"site": "Mg1", "mean": 2.01, "tensor": [[2.18, 0, 0], [0, 2.18, 0], [0, 0, 1.67]]}, {"site": "Mg2", "mean": 2.01, "tensor": [[1.85, 0, 0], [0, 1.85, 0], [0, 0, 2.33]]}, {"site": "Mg3", "mean": 2.18, "tensor": [[2.18, 0, 0], [0, 1.97, 0.09], [0, 0.07, 2.39]]}, {"site": "Ni", "mean": 1.88, "tensor": [[1.87, 0, 0], [0, 2.09, -0.05], [0, -0.03, 1.68]]}, {"site": "O1", "mean": -2.07, "tensor": [[-2.07, 0, 0], [0, -2.07, 0], [0, 0, -2.06]]}, {"site": "O2", "mean": -2.01, "tensor": [[-1.95, -0.11, 0.15], [-0.11, -2.07, -0.09], [0.15, -0.09, -2.01]]}], "infrared_active_frequencies_cm-1": [205, 212, 232, 241, 262, 263, 286, 342, 373, 391, 406, 445, 448, 450, 454, 486, 494, 531, 539], "permittivity_that_each_adds": [0.0, 0.0, 0.0, 0.03, 0.01, 0.03, 0.0, 0.02, 0.16, 1.93, 3.99, 0.03, 0.04, 0.25, 0.0, 0.03, 0.01, 0.0, 0.0], "other_optical_frequencies_cm-1": [196, 278, 362, 362, 364, 366, 370, 452, 561, 577, 579], "highest_polar_longitudinal_frequency_cm-1": 685}, "structure": {"cell": {"a": 5.943, "c": 14.478}, "sites": [["Mg", "3a", 0, 0, 0], ["Mg", "3b", 0, 0, 0.5], ["Mg", "9d", 0.5, 0, 0.5], ["Ni", "9e", 0.5, 0, 0], ["O", "6c", 0, 0, 0.2492], ["O", "18h", 0.1658, 0.8342, 0.0842]], "relaxed_in": "r²SCAN+U (U = 2.4 eV on Ni)", "starting_structure": "a calculated one from the Alexandria database"}, "ground_state": {"method": "r²SCAN+U", "program": "dft", "energy_above_hull_meV_per_atom": 8, "magnetic_order": "antiferromagnetic"}, "notes_on_the_results": {"notes": ["Perturbation theory here doesn't take r²SCAN with spin, so the electronic permittivity is HSE06's, on the same structure. The field's k-mesh was a little too coarse. So HSE06's response is corrected by half of the change that PBEsol+U shows from that mesh to a converged one, since HSE06's electronic permittivity changed by about that share in our tests. Uncorrected, the mean electronic permittivity is 3.57.", "Of the 6.54 that the ions add to the mean permittivity, 3.99 comes from the vibration at 406 cm⁻¹ (kinetic energy 61% O and 34% Mg) and 1.93 from that at 391 cm⁻¹ (66% O, 22% Mg and 12% Ni). The lowest vibration that adds 0.1 or more is at 373 cm⁻¹ (81% Mg and 13% Ni), and adds 0.16. The polar vibrations' mean frequency, weighted by what each adds and taken over inverse squares, is 403 cm⁻¹.", "The lowest optical vibration's kinetic energy is 96% Ni, and the highest one's 100% O.", "The structure's symmetry forbids piezoelectricity.", "For comparison, the crystal was relaxed again and calculated wholly in PBEsol, with a U of 6.2 eV on Ni. Its volume there is 0.3% larger. That gives a mean electronic permittivity of 3.95 and a static one of 10.8, with the lowest vibration at 191 cm⁻¹. That relaxation, and any run in PBEsol with phonons or Berry phases, count in this record's times, but not in its values."]}, "run_times": {"this_property": ["r²SCAN+U finite-difference Γ-point phonons with their ground state (32 atoms, 32 k-points, spin-polarised): 22 min on 16 vCPUs (AMD EPYC).", "r²SCAN+U single point with Berry-phase polarisation, 13 runs (32 atoms, 4×4×4 k-mesh, spin-polarised): 58 s to 2.7 min each on 16 vCPUs (AMD EPYC), summing to 26 min.", "HSE06 single point (32 atoms, 16 k-points, spin-polarised): 37 s on 16 vCPUs (AMD EPYC).", "HSE06 DFPT permittivity and Born charges with their ground state (32 atoms, 16 k-points, spin-polarised): 13 min on 32 vCPUs (AMD EPYC).", "PBEsol+U single point (32 atoms, 32 k-points, spin-polarised): 13 s on 4 vCPUs (AMD EPYC).", "PBEsol+U single point, 2 runs (32 atoms, 196 k-points, spin-polarised): 12 to 13 s each on 16 vCPUs (AMD EPYC).", "PBEsol+U single point with band energies, 5 runs (32 atoms, 196 k-points, spin-polarised): from 17 s (bands at 28 k-points) to 23 s (bands at 40 k-points) on 16 vCPUs (AMD EPYC), summing to 95 s.", "PBEsol+U DFPT permittivity and Born charges with their ground state, 2 runs (32 atoms, spin-polarised): 95 s (16 k-points) and 4.7 min (32 k-points, 144-point k-mesh for the field's response in a reduced basis) on 16 vCPUs (AMD EPYC).", "PBEsol+U relaxation (32 atoms, 32 k-points, spin-polarised, 5 steps): 11 s on 16 vCPUs (AMD EPYC).", "PBEsol+U DFPT Γ-point phonons, permittivity and Born charges with their ground state (32 atoms, 32 k-points, 144-point k-mesh for the field's response in a reduced basis, spin-polarised): 36 min on 16 vCPUs (AMD EPYC).", "Together these used 32 vCPU-hours."]}}